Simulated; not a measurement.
{"formula": "Y4ScS7", "space_group": "Cm", "property": "plasma frequency and Fermi velocity", "method": {"name": "r²SCAN", "program": "The DFT code and BoltzTraP2 26.3.1", "known_error": "In our tests on 28 metals, its plasma frequencies missed the measured ones by 13% in the median and were mostly too high, most of all in the magnets Fe and FeSn, at 1.7 and 2.6 times the measured."}, "notes": ["BoltzTraP2 interpolated the bands from 614 irreducible k-points. The sums over the Fermi surface are at 300 K, without spin–orbit coupling. The plasma frequency is Drude's, unscreened. All electrons are taken to have one mean free path λ, which isn't calculated. Correlations that make electrons heavier are left out."], "values": {"plasma_frequency_eV": 2.07, "rms_fermi_velocity_1e5_m_per_s": 5.57, "resistivity_times_mean_free_path_1e-16_ohm_m2": 64.7, "lowest_plasma_frequency_eV": 0.8, "highest_plasma_frequency_eV": 3.17, "resistivity_times_mean_free_path_along_best_axis_1e-16_ohm_m2": 28.5, "resistivity_times_mean_free_path_along_worst_axis_1e-16_ohm_m2": 401}, "structure": {"cell": {"a": 12.637, "b": 3.774, "c": 11.493, "beta": 104.86}, "sites": [["Y", "2a", 0, 0, 0], ["Y", "2a", 0.113, 0, 0.4312], ["Y", "2a", 0.3025, 0, 0.1943], ["Y", "2a", 0.6985, 0, 0.8061], ["Sc", "2a", 0.8904, 0, 0.5804], ["S", "2a", 0.0372, 0, 0.7807], ["S", "2a", 0.2697, 0, 0.6483], ["S", "2a", 0.3393, 0, 0.9496], ["S", "2a", 0.4977, 0, 0.5102], ["S", "2a", 0.66, 0, 0.0546], ["S", "2a", 0.7462, 0, 0.3635], ["S", "2a", 0.9624, 0, 0.2188]], "relaxed_in": "r²SCAN", "starting_structure": "a calculated one from the Alexandria database"}, "ground_state": {"method": "r²SCAN", "program": "dft", "energy_above_hull_meV_per_atom": 9, "magnetic_order": "none"}, "notes_on_the_results": {"notes": ["The plasma frequency is 3.17 eV along b, 1.48 at 6° from a and 0.80 at 6° from the normal to the ab plane, with a root mean square of 2.07. On their own k-mesh, these sums have 0.12 states per eV and atom at the Fermi level.", "The resistivity times λ is 28.5 × 10⁻¹⁶ Ω m² along b, 114 at 4° from a and 401 at 4° from the normal to the ab plane, with a harmonic mean of 64.7.", "The remaining notes are on the crystal's structure and ground state.", "The ground state's Fermi level lies about 1.1 eV above a gap of about 1.1 eV, with 1 electron between them for every 12 atoms."]}, "run_times": {"this_property": ["r²SCAN single point with band energies, 5 runs (12 atoms, 192 k-points): from 14 s (bands at 85 k-points) to 37 s (bands at 614 k-points) on 16 vCPUs (AMD EPYC), summing to 2.1 min.", "BoltzTraP2, band interpolation and Boltzmann transport, 3 runs (12 atoms, 3 bands): from 3 s (85 irreducible k-points) to 3 s (614 irreducible k-points) on 4 vCPUs (AMD EPYC), summing to 9 s.", "Together these used 34 vCPU-minutes."]}}